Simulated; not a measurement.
{"formula": "NiPt", "space_group": "P4/mmm", "property": "magnetocrystalline anisotropy and orbital moments", "method": {"name": "r²SCAN with spin–orbit coupling, in the projected form, by second variation, summed by tetrahedra", "program": "dft", "known_error": "On 20 ferromagnetic metals in our tests, given their measured structures and orders, it had the measured easy direction for 16 and the anisotropy constant within a factor of two for 10, but another order can reverse its sign. r²SCAN has no unique form for spins that can tilt. On 60 random magnets with small cells, in the DFT code but with smearing, older PAW data and coarser k-meshes, the spin–orbit part in its multicollinear form, which we trust less, differed from the projected form's by a median of 21%, and had the other sign for 6. In the projected form, second variation came within 10% of self-consistent runs for 56 of the 58 of those that had both."}, "notes": ["The anisotropy field is 2K/M, the magnetic hardness is √(K/μ₀M²), and the bound on the energy product is for a coercivity as large as that field.", "With so heavy an element, second variation can be a third off a self-consistent result.", "The anisotropy is for 0 K, and includes the dipolar energy. We haven't tested the orbital moments against measurements.", "The remaining notes are on the crystal's structure and ground state.", "r²SCAN can give a metal moments that are too large, or that the real one lacks, and can choose the wrong order."], "caution": "The crystal's structure or ground state is in some doubt; see the notes after the results.", "values": {"anisotropy_constant_MJ_per_m3": 3.22, "anisotropy_energy_meV_per_magnetic_atom": 0.53, "easy_axis": "c", "direction_is_clear_of_the_k_point_error": true, "anisotropy_field_T": 14, "magnetic_hardness_parameter": 3.44, "bound_on_the_energy_product_kJ_per_m3": 68, "spin_magnetisation_T": 0.58, "orbital_moments_μB": {"spins along c": {"Ni": 0.052, "Pt": 0.09}, "spins along a": {"Ni": 0.016, "Pt": 0.114}}}, "measured": ["Measured on Ni0.5Pt0.5 (alloy, Fm-3m): saturation moment per atom 0.22 μB (average moment per atom).", "Measured on NiPt (disordered, Fm-3m): saturation moment per atom 0.25 μB (disordered, vibrating sample magnetometer)."], "structure": {"cell": {"a": 2.71, "c": 3.572}, "sites": [["Ni", "1a", 0, 0, 0], ["Pt", "1d", 0.5, 0.5, 0.5]], "relaxed_in": "r²SCAN", "starting_structure": "a calculated one from the Materials Project"}, "ground_state": {"method": "r²SCAN", "program": "dft", "energy_above_hull_meV_per_atom": 0, "magnetic_order": "ferromagnetic"}, "notes_on_the_results": {"notes": ["Spin–orbit coupling is added to the collinear state by second variation. In r²SCAN the spin moments within atomic spheres are Ni 1.00, Pt 0.40 μB. The magnetic atoms are taken to be those of Ni.", "The easy axis is c. Spins at right angles to it, along a, cost 0.53 meV per magnetic atom more, so K = 3.22 MJ/m³, to within about 0.44 from the k-points and how they are summed.", "In meV per magnetic atom, the energy along a less that along c is made of +0.53 from spin–orbit coupling in second variation with smearing, +0.00 from removing the smearing and +0.00 from the dipolar fields between the atoms (without a sample's shape). Half the change in each element's spin–orbit energy is Ni +0.51, Pt +0.05. That splits what two elements cause together equally between them, and would add up to the first part if second order were exact.", "Orbital moments are means over a site's atoms, projected on orthogonalised (Löwdin) atomic orbitals, in second variation, and positive where parallel to the atom's spin.", "The dipolar part is summed over the spin density of the run without spin–orbit coupling. It leaves out each atom's field on itself, taking an atom to be all the points that lie nearest to it.", "In its projected form, r²SCAN sees the spin density only along the direction that is being tested, so a tilt of the spins away from that direction has no exchange field.", "The finest k-mesh has 37,044 points. The directions' energies are summed on it by tetrahedra, which have no smearing but converge more slowly with the k-mesh. The density, the spin and orbital moments and the elements' shares have a Gaussian smearing of 0.1 eV. The PAW data and the cutoff, of 627 eV, are the defaults of the DFT code.", "The remaining notes are on the crystal's structure and ground state.", "Learned potentials relaxed some other structures of this formula and put them higher, and DFT didn't calculate them, so one may still be lower."]}, "run_times": {"this_property": ["r²SCAN single point (2 atoms, 1,372 k-points, spin-polarised): 8 s on 4 vCPUs (Intel Xeon).", "NumPy and SciPy, dipolar sum over the spin density: 1 s on 4 vCPUs (Intel Xeon).", "r²SCAN single point with force-theorem magnetic anisotropy, continued from the converged state, 2 runs (2 atoms, 1,372 k-points, spin-polarised): 44 s (10,976-point k-mesh for the non-self-consistent bands) and 92 s (37,044-point k-mesh for the non-self-consistent bands) on 4 vCPUs (Intel Xeon).", "Together these used 9.7 vCPU-minutes."]}}